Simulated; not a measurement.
{"formula": "MnVTe4", "space_group": "P2/m", "property": "magnetic moments under pressure", "method": {"name": "r²SCAN+rVV10, from cells of slightly less and more volume with the shape and atoms relaxed, at 0 K", "program": "dft", "known_error": "In our tests of r²SCAN on three strongly magnetic metals, the net moment's fall with pressure was within 12% of the measured one in two of them, but three times too small in YFe₂, and in 29 crystals whose d ln m/d ln V was 1 or more, another meta-GGA found no magnetic order in half, and typically differed by a factor of two in the rest."}, "notes": ["Its molecules, chains or layers are only weakly bound to one another, so the modulus, and any slope per GPa, is rough.", "The values leave out spin–orbit coupling.", "The remaining notes are on the crystal's structure and ground state.", "r²SCAN+rVV10 can give a metal moments that are too large, or that the real one lacks, and can choose the wrong order."], "values": {"log_moment_slope_with_log_volume": 0.48, "hydrostatic_bulk_modulus_GPa": 34.4}, "structure": {"cell": {"a": 6.236, "b": 3.75, "c": 6.739, "beta": 91.16}, "sites": [["Mn", "1a", 0, 0, 0], ["V", "1f", 0, 0.5, 0.5], ["Te", "2m", 0.2564, 0, 0.3348], ["Te", "2n", 0.2478, 0.5, 0.8369]], "relaxed_in": "r²SCAN+rVV10", "starting_structure": "a calculated one from the Alexandria database"}, "ground_state": {"method": "r²SCAN+rVV10", "program": "dft", "energy_above_hull_meV_per_atom": 40, "magnetic_order": "ferromagnetic"}, "notes_on_the_results": {"notes": ["With 2% less and more volume (steps of 0.02 in ln V), and the shape and atoms relaxed, in the same magnetic order, the pressure changes by +0.74 and −0.63 GPa, which is a bulk modulus of 34.4 GPa. Each 1% of volume changes a by 0.62%, b by 0.19% and c by 0.19%, and the angles too.", "The integral of the spin density's size, which is 1.15 μB per atom, changes by −0.99% when squeezed and by +0.93% when stretched, so d ln m/d ln V is 0.48. The net moment changes by +0.001 and −0.003 μB per formula unit."]}, "run_times": {"this_property": ["r²SCAN+rVV10 relaxation in a fixed cell, 9 runs (6 atoms, 560 k-points, spin-polarised): from 38 s (2 steps) to 57 s (4 steps) on 16 vCPUs (Intel Xeon), summing to 7.1 min."]}}